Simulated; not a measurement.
{"formula": "Ga2GeO5", "space_group": "Pnnm", "property": "core-level shift in X-ray photoemission", "of": {"line": "Ga 2p", "reference": "gallium, in space group 64"}, "method": {"name": "r²SCAN without spin–orbit coupling, with a core electron taken out of one atom in a supercell of 64 atoms, and the valence electrons relaxed (ΔSCF). Our own script subtracts the reference crystal's result", "program": "VASP 6.6.1, with our DFT code and pydefect 0.10.1 for a charged supercell's images", "known_error": "In our tests on 16 lines of oxides with a gap, 11 shifts were 0.4 to 1.5 eV above the measured ones, by 1.1 on average, and the others, which were Ti's and those of the narrow-gap Bi₂O₂Se, were up to 0.8 below them."}, "notes": ["The hole leaves the supercell charged. The screening part includes a correction of +0.69 eV for its periodic images, with the electrons' permittivity of 3.3 that our DFT code gives in r²SCAN.", "Counted from the valence band's top, as the known error's measurements of such crystals are too, a shift tells as much of that top as of the atom's charge. Counted from the Fermi level, as most spectra are, the line would lie higher by up to that top's real distance from the conduction band. The top is r²SCAN's, whose error differs between kinds of state, so a small shift between two crystals with unlike tops may be the functional's.", "The sites of Ga are numbered as the structure lists them, and a value without a site is the mean over its atoms.", "A positive shift is a higher binding energy than the reference's. The initial-state part is from the level's depth in the ground state, and the screening part is positive where the hole is screened less well than in the reference. Satellites, vibrations and surfaces are left out.", "The level's depth is from the crystal's own cell, and the screening part from two runs of the supercell with the same settings, with the hole and without. There the hole's atom is a species of its own, and the others may have softer PAW files.", "The reference was calculated at its measured structure.", "The remaining notes are on the crystal's structure and ground state.", "The gap in r²SCAN is typically 20 to 30% too narrow, by our tests."], "values": {"binding_energy_from_the_valence_band_top_eV": 1115.49, "binding_energy_shift_eV": -0.91, "initial_state_part_eV": -3.28, "screening_part_eV": 2.37, "binding_energy_from_the_valence_band_top_by_site_eV": {"Ga1": 1115.54, "Ga2": 1115.44}, "binding_energy_shift_by_site_eV": {"Ga1": -0.86, "Ga2": -0.96}, "initial_state_part_by_site_eV": {"Ga1": -3.22, "Ga2": -3.34}, "screening_part_by_site_eV": {"Ga1": 2.36, "Ga2": 2.38}, "counted_from": "the valence band's top", "reference_counted_from": "the Fermi level"}, "structure": {"cell": {"a": 8.12, "b": 8.286, "c": 5.842}, "sites": [["Ga", "4e", 0, 0, 0.2437], ["Ga", "4g", 0.1304, 0.3601, 0], ["Ge", "4g", 0.2464, 0.7511, 0], ["O", "4g", 0.0741, 0.1367, 0], ["O", "4g", 0.1003, 0.5983, 0], ["O", "4g", 0.4309, 0.638, 0], ["O", "8h", 0.2289, 0.8732, 0.2439]], "relaxed_in": "r²SCAN", "starting_structure": "a calculated one from the Materials Cloud three-dimensional crystals database, as copied in the data set Massive Atomic Diversity"}, "ground_state": {"method": "r²SCAN", "program": "our DFT code", "energy_above_hull_meV_per_atom": 14, "magnetic_order": "none"}, "run_times": {"this_property": ["Our DFT code, r²SCAN DFPT permittivity and Born charges with their ground state (32 atoms, 24 k-points, 96-point k-mesh for the field's response in a reduced basis): 7.3 min on 16 vCPUs (Intel Xeon).", "pydefect, image-charge correction: 1 s on 4 vCPUs (Intel Xeon).", "Its runs, timed or not, include those on its reference."]}}